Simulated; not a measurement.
{"formula": "InS", "space_group": "Pnnm", "property": "surface energy and band edges", "of": {"face": "(0 1 0)", "termination": "S, with In at 0.38 Å beneath it as cut"}, "method": {"name": "r²SCAN on a slab, with HSE06 for the band edges that are marked so", "program": "dft", "known_error": "In our tests on ten faces, ionisation energies were on average 0.4 eV off in HSE06 and 0.8 in r²SCAN, and up to 1.1 and 1.7 too low (MgO), and seven faces' affinities 0.3 and 0.4 eV off on average, and up to 0.9 and 1.2; the surface energy is untested."}, "notes": ["The cut breaks 10.7 In–S (2.53 Å) bonds per nm², for the two new faces together.", "The slab is bare and stoichiometric. A learned potential (PET-OMat) chose its cut and starting positions, from which r²SCAN relaxed it, with its middle held. A reconstruction may have been missed.", "The remaining notes are on the crystal's structure and ground state.", "The gap in r²SCAN is typically 20 to 30% too narrow, by our tests."], "structure": {"cell": {"a": 4.706, "b": 10.657, "c": 3.964}, "sites": [["In", "4g", 0.124, 0.1194, 0], ["S", "4g", 0.042, 0.6552, 0]], "relaxed_in": "r²SCAN", "starting_structure": "a calculated one from the Materials Project", "slab": {"atoms": 24, "thickness_A": 32.0, "surface_cell": {"a": 3.96, "b": 4.71, "gamma": 90.0}}}, "values": {"surface_energy_J_per_m2": 0.61, "ionisation_energy_eV": 6.8, "electron_affinity_eV": 5.01, "ionisation_energy_hse06_eV": 7.1, "electron_affinity_hse06_eV": 4.89, "gap_at_face_eV": 1.79, "tensile_surface_stress_averaged_over_directions_N_per_m": 0.8, "outer_atoms_move_out_from_slab_middle_A": {"S": 0.51}}, "ground_state": {"method": "r²SCAN", "program": "dft", "energy_above_hull_meV_per_atom": 0, "magnetic_order": "none"}, "notes_on_the_results": {"notes": ["The remaining notes are on the crystal's structure and ground state.", "The crystal's relaxation began in space group P2_1/c with 8 atoms in the primitive cell, and ended within 0.03 Å of the higher symmetry of space group Pnnm."]}, "run_times": {"this_property": ["The learned potential PET-OMat, first guess at the structure, which DFT may not use (8 atoms): 10 s on 4 vCPUs (AMD EPYC).", "The learned potential PET-OMat, screening and relaxations of candidate slabs, 3 runs (at most 128 atoms): from 22 s (1 face) to 5.0 min (13 faces) on 16 vCPUs (AMD EPYC), summing to 6.3 min.", "r²SCAN relaxation in a fixed cell, 6 runs (cell with vacuum): from 11 s (16 atoms, 20 k-points, 7 steps) to 28 s (24 atoms, 10 k-points, 7 steps) on 16 vCPUs (AMD EPYC), summing to 2.0 min.", "r²SCAN single point, 10 runs: from 6 s (8 atoms, 90 k-points) to 46 s (24 atoms, 30 k-points, cell with vacuum) on 4 vCPUs (AMD EPYC), summing to 3.6 min.", "r²SCAN single point (40 atoms, 12 k-points, cell with vacuum): 15 s on 16 vCPUs (AMD EPYC).", "r²SCAN single point with band energies, 2 runs (cell with vacuum): 33 s (24 atoms, 30 k-points, bands at 33 k-points) and 35 s (40 atoms, 12 k-points, bands at 21 k-points) on 16 vCPUs (AMD EPYC).", "r²SCAN single point with band energies, 2 runs (8 atoms, bands at 1 k-point): 5 s (36 k-points) and 6 s (64 k-points) on 4 vCPUs (AMD EPYC).", "HSE06 single point with band energies (8 atoms, 64 k-points, bands at 6 k-points): 21 s on 16 vCPUs (AMD EPYC).", "HSE06 single point, 2 runs (cell with vacuum): 95 s (16 atoms, 12 k-points) and 6.3 min (24 atoms, 8 k-points) on 16 vCPUs (AMD EPYC).", "Together these used 5.1 vCPU-hours.", "These runs were for 4 cuts of its faces together."]}}